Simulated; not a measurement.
{"formula": "ScTi4N5", "space_group": "Immm", "property": "surface energy and work function", "of": {"face": "(0 0 1)", "termination": "half a plane of ScN, with TiN at 1.56 Å beneath it as cut"}, "method": {"name": "r²SCAN on a slab", "program": "dft", "known_error": "In our r²SCAN tests, work functions were 0.2 eV too low on average and up to 0.7 (37 faces of 16 crystals), and five elements' mean surface energies within 21% of measurement; compounds' are untested."}, "notes": ["The surface stress is rough: in our test on one face of a metal, it went from 0.8 to 1.9 N/m with the mesh and the thickness.", "The cut leaves half of one plane on each side, and a face that ends in a whole plane can have very different values.", "The slab is bare and stoichiometric. A learned potential (PET-OMat) chose its cut and starting positions, from which r²SCAN relaxed it. A reconstruction may have been missed, and no other thickness was tried."], "values": {"surface_energy_J_per_m2": 2.05, "work_function_eV": 1.98, "tensile_surface_stress_averaged_over_directions_N_per_m": 2.4, "outer_atoms_move_out_from_slab_middle_A": {"Sc": -0.13, "N": -0.17}}, "structure": {"cell": {"a": 3.025, "b": 4.285, "c": 15.128}, "sites": [["Sc", "2a", 0, 0, 0], ["Ti", "4i", 0, 0, 0.2028], ["Ti", "4i", 0, 0, 0.3975], ["N", "2d", 0.5, 0, 0.5], ["N", "4j", 0.5, 0, 0.1044], ["N", "4j", 0.5, 0, 0.3001]], "relaxed_in": "r²SCAN", "starting_structure": "a calculated one from the Alexandria database", "slab": {"atoms": 40, "thickness_A": 15.1, "surface_cell": {"a": 4.28, "b": 6.05, "gamma": 90.0}}}, "ground_state": {"method": "r²SCAN", "program": "dft", "energy_above_hull_meV_per_atom": 13, "magnetic_order": "none"}, "notes_on_the_results": {"notes": ["The cut breaks 38.6 Sc–Ti (3.05 to 3.07 Å), 15.4 Sc–N (2.19 Å), 15.4 Ti–N (2.17 Å), 7.7 Sc–Sc (3.02 Å) and 7.7 Ti–Ti (3.10 Å) bonds per nm², for the two new faces together."]}, "run_times": {"this_property": ["The learned potential PET-OMat, first guess at the structure, which DFT may not use (10 atoms): 7 s on 4 vCPUs (Intel Xeon).", "The learned potential PET-OMat, screening and relaxations of candidate slabs, 3 runs (at most 112 atoms): from 31 s (1 face) to 1.8 min (14 faces) on 16 vCPUs (Intel Xeon), summing to 3.0 min.", "r²SCAN relaxation in a fixed cell (50 atoms, 36 k-points, cell with vacuum, 6 steps): 1.8 min on 4 vCPUs (Intel Xeon 6975P-C).", "r²SCAN single point (50 atoms, 72 k-points, cell with vacuum): 4 s on one H100 GPU.", "r²SCAN single point (10 atoms, 2,232 k-points): 84 s on 4 vCPUs (Intel Xeon Platinum 8488C).", "r²SCAN relaxation in a fixed cell, 4 runs (cell with vacuum, 5 steps): from 23 s (40 atoms, 54 k-points) to 68 s (60 atoms, 30 k-points) on 16 vCPUs (AMD EPYC), summing to 3.6 min.", "r²SCAN single point, 7 runs: from 23 s (40 atoms, 117 k-points, cell with vacuum) to 1.7 min (60 atoms, 63 k-points, cell with vacuum) on 16 vCPUs (AMD EPYC), summing to 6.2 min.", "Together these used 3.6 vCPU-hours and 4 s of an H100.", "These runs were for 5 cuts of its faces together."]}}